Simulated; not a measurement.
{"formula": "BaY2O4", "space_group": "Pnma", "property": "point defect", "of": {"defect": "interstitial H"}, "method": {"name": "r²SCAN supercell at one k-point, searched from several starting structures in PBEsol, relaxed in VASP, given its energies by single points in our DFT code, corrected for its size, and set against HSE06's band edges, with VASP's changes of energy in a larger supercell of 168 atoms", "program": "VASP 6.6.1 for the supercells' structures, with our DFT code for their energies, our DFT code for the band edges and the permittivity, and pydefect 0.10.1 for the correction", "known_error": "Hydrogen's levels were 0.07 eV from measured ones on average in eight semiconductors, though in wide gaps it came out deep where a shallow state is also seen; formation energies were 0.5 eV off for Schottky and Frenkel pairs, nearly all in halides, and a like calculation of neutral oxygen vacancies was 0.8 eV off; those tests had no larger supercell. All those tests but the oxygen vacancies' had VASP's energies for the supercells, and not our DFT code's. The cells weren't relaxed again in our DFT code, which would usually change the energies only slightly."}, "notes": ["Charges from +1 to −1 were calculated, in a supercell of 84 atoms whose images lie 10.4 Å apart. There, at one mean-value k-point, away from Γ, VASP relaxed 31 defect structures with PBEsol, and then, with r²SCAN, the best at each charge that the defect held. A relaxation stops, often at its first step in the second functional, once it is predicted to gain under 4 meV more in the first or 8 meV in the second, and that gain is counted. One that runs out of steps may have up to 50 meV left. The size correction (after Kumagai and Oba) uses a static permittivity of 17.5 to 18.7 by axis.", "Only its likeliest places were calculated, so a lower one may have been missed. Only the nearest neighbours are listed, so longer bonds may be left out. HSE06 often makes so wide a gap too narrow, by a few tenths of an eV or, in the widest, by over 2 eV, so levels may lie further from one edge or both than is given, and one just inside the true gap may be missed. The edges' error also passes into the formation energies of charged states, and of those with a shallow or localised carrier.", "The remaining notes are on the crystal's structure and ground state.", "The gap in r²SCAN is typically 20 to 30% too narrow, by our tests."], "caution": "The crystal's structure or ground state is in some doubt; see the notes after the results.", "structure": {"cell": {"a": 10.412, "b": 3.455, "c": 12.127}, "sites": [["Ba", "4c", 0.2468, 0.25, 0.1491], ["Y", "4c", 0.0735, 0.25, 0.3889], ["Y", "4c", 0.078, 0.25, 0.8911], ["O", "4c", 0.0709, 0.25, 0.5742], ["O", "4c", 0.2906, 0.25, 0.8405], ["O", "4c", 0.384, 0.25, 0.5183], ["O", "4c", 0.4813, 0.25, 0.283]], "relaxed_in": "r²SCAN", "starting_structure": "a calculated one from the Materials Project"}, "values": {"host_band_gap_eV": 4.84, "stable_charges": [1, -1], "transition_levels": [{"charges": "+1/-1", "above_valence_band_eV": 3.69, "below_conduction_band_eV": 1.15}], "formation_energy_with_fermi_level_at_valence_band_top_eV": {"+1": -1.89, "-1": 5.48}, "formation_energy_with_fermi_level_in_mid_gap_eV": 0.53, "growth_for_these_energies": {"favours_the_defect": "most", "chemical_potentials_from_elements_at_0_K_eV": {"H": -0.71}, "in_equilibrium_with": ["H₂ gas at 1000 K and 1 bar"]}}, "ground_state": {"method": "r²SCAN", "program": "our DFT code", "energy_above_hull_meV_per_atom": 0, "magnetic_order": "none"}, "notes_on_the_results": {"notes": ["Aligned by the mean electrostatic potential, HSE06's valence-band top lies 0.76 eV below r²SCAN's, and its conduction-band bottom 0.27 eV above r²SCAN's, whose gap is 3.81 eV with the supercell's settings. Unless it is said below, a deep level stays put while those edges move, so its depth changes by that edge's shift.", "The formation energies and levels are from single points in our DFT code with r²SCAN, at the same k-point, on the structures that VASP relaxed: the perfect cell's and the defect's at charges of +1, 0 and −1. The elements' energies are our DFT code's too, as the chemical potentials are. The structures, the spins, the orbitals that decide which states count and the changes in the larger supercell are VASP's. So are r²SCAN's own gap and band edges above.", "With r²SCAN, VASP also relaxed the states that are stable or nearly so in a larger supercell, of 168 atoms whose images lie 14.7 Å apart, and corrected them likewise. That changed their energies by −0.03 eV at +1, 0.00 eV at 0 and −0.01 eV at −1. The results include those changes, while the structures and any other state's energy are the first cell's. Counting from the valence-band top, the first cell alone gave (+1/−1) at 3.68 eV.", "The level (+1/−1) takes more than one electron at once (negative U), and there the charge 0 lies 1.12 eV higher by a hydrogen-like estimate.", "At a charge of +1, it has 1 O at 0.98 Å. At a charge of −1, it has 3 O at 2.17 to 2.55 Å, 3 Y at 2.23 to 2.46 Å and 1 Ba at 2.30 Å.", "H₂ is taken as no richer than at 1000 K and 1 bar, and all else is at 0 K. Steam and hydrogen's other gaseous compounds are counted only as solids at 0 K, so in a crystal that hydrogen reduces easily the true formation energy is higher. With the Fermi level less than 1.89 eV above the valence-band top its energy is below zero, so it would form until it had pushed the Fermi level back.", "The remaining notes are on the crystal's structure and ground state.", "Learned potentials relaxed some other structures of this formula and put them higher, and DFT didn't calculate them, so one may still be lower."]}, "run_times": {"this_property": ["Our DFT code, r²SCAN single point (28 atoms, 24 k-points): 22 s on 4 vCPUs (Intel Xeon 6975P-C).", "Our DFT code, HSE06 single point with band energies (28 atoms, 12 k-points, bands at 4 k-points): 2.0 min on 16 vCPUs (AMD EPYC).", "Our DFT code, r²SCAN single point with band energies (28 atoms, 48 k-points, bands at 4 k-points): 22 s on 4 vCPUs (Intel Xeon 6975P-C).", "Our DFT code, r²SCAN DFPT Γ-point phonons, permittivity and Born charges with their ground state (28 atoms, 24 k-points, further k-points of its own for the field's response): 56 s on 16 vCPUs (AMD EPYC).", "pydefect, finite-size charge corrections, 33 runs: 2 to 4 s each on 4 vCPUs, summing to 84 s.", "Our DFT code, r²SCAN single point, 4 runs (1 k-point): from 15 s (84 atoms) to 2.2 min (85 atoms, spin-polarised) on 4 vCPUs (Intel Xeon), summing to 4.2 min.", "Its runs, timed or not, include those on the perfect crystal, and any on an element, but not those behind its hull of competing phases."]}}